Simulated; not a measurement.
{"formula": "Zr3Ti", "space_group": "Pmmn", "property": "relaxed structure and formation energy", "method": {"name": "r²SCAN", "program": "dft", "known_error": "On alloys and other crystals with few anions or none in our tests, it missed measured formation enthalpies by 0.05 eV per atom and volumes by 1.5% on average. Its competing phases and elements may have used any of our builds. Put on one zero, their energies agreed within 0.13 meV per atom in nine of ten, but about one magnetic run in fifty ended in another state."}, "notes": ["A learned potential took the relaxation's first steps, and DFT finished it. No distortion of lower symmetry was looked for, except any that an order of spins or orbitals brings, so the crystal may be unstable against one.", "The hull is built from a list of measured and predicted phases of these elements, in the same method. Most of those were relaxed by a learned potential and then loosely by DFT, which in a few left the potential's cell as it was.", "In our tests the cohesive energies of 22 transition metals missed by 0.4 eV per atom on average, and a compound carries its elements' errors in proportion.", "The states at the Fermi level are averaged over about 0.1 eV.", "A label such as Zr1 counts that element's sites, in the structure's order.", "The formation energy is relative to ω-Zr (lower in r²SCAN than its usual form) and ω-Ti (lower in r²SCAN than its usual form)."], "caution": "Some of these results are doubtful; see the notes after them.", "structure": {"origin_choice": 2, "cell": {"a": 5.022, "b": 6.343, "c": 5.507}, "sites": [["Zr", "2a", 0.25, 0.25, 0.1508], ["Zr", "4e", 0.25, 0.0024, 0.6701], ["Ti", "2b", 0.25, 0.75, 0.1739]], "relaxed_in": "r²SCAN", "before_relaxation": {"source": "a calculated one from the Open Quantum Materials Database", "space_group": "Pmmn", "origin_choice": 2, "cell": {"a": 5.039, "b": 6.312, "c": 5.484}, "sites": [["Zr", "2a", 0.25, 0.25, 0.1509], ["Zr", "4e", 0.25, 0.0016, 0.6696], ["Ti", "2b", 0.25, 0.75, 0.1744]]}}, "values": {"formation_energy_eV_per_atom": 0.044, "energy_above_hull_meV_per_atom": 44, "cohesive_energy_eV_per_atom": 5.39, "band_gap_eV": 0.0, "states_at_fermi_level_per_eV_per_atom": 0.86, "unenhanced_sommerfeld_coefficient_mJ_per_K2_per_mol_of_atoms": 2.02, "density_g_per_cm3": 6.09, "volume_Å3_per_atom": 21.93, "magnetic_order": "none", "dimensions_of_bonding": 3, "is_polar": false, "nearest_neighbours_Å": {"Zr–Ti": 3.08, "Zr–Zr": 3.08}, "neighbours": {"Zr1": "8 Zr (2 at 3.08, 4 at 3.14 and 2 at 3.26 Å) and 4 Ti (2 at 3.08 and 2 at 3.17 Å) [anticuboctahedron]", "Zr2": "8 Zr at 3.08 to 3.26 Å and 4 Ti (2 at 3.08, 1 at 3.17 and 1 at 3.20 Å) [anticuboctahedron]", "Ti": "12 Zr (6 at 3.08, 4 at 3.17 and 2 at 3.20 Å) [anticuboctahedron]"}, "lowest_mixture_of_other_formulas": [{"formula": "Zr", "share_of_atoms": 0.75}, {"formula": "Ti", "share_of_atoms": 0.25}], "energy_above_that_mixture_meV_per_atom": 44}, "measured": ["Measured on Ti0.25Zr0.75 (alloy, α (hcp), P63/mmc): band gap 0 eV (a metal, no gap)."], "notes_on_the_results": {"notes": ["Another structure of this formula, one built by analogy with a form of HfZr₃, in space group P6_3/mmc, lies 2 meV per atom below the crystal, which counts as a tie, and has nearly the same volume.", "No lower state came from starting with parallel or opposed spins. The first, coarse run had moments, which died in the relaxation."]}, "run_times": {"relaxation_and_ground_state": ["The learned potential PET-MAD, first guess at the structure, which DFT may not use (8 atoms): 9 s on 4 vCPUs (Intel Xeon).", "r²SCAN single point, 16 runs (8 atoms): from 11 s (252 k-points, light settings) to 46 s (252 k-points, spin-polarised, light settings) on 4 vCPUs (AMD EPYC), summing to 7.2 min.", "r²SCAN single point, 4 runs (16 atoms, spin-polarised, light settings): from 16 s (126 k-points) to 19 s (128 k-points) on 16 vCPUs (AMD EPYC), summing to 70 s.", "r²SCAN relaxation, 2 runs (8 atoms, 240 k-points, spin-polarised, 5 steps): 20 to 22 s each on 16 vCPUs (AMD EPYC).", "r²SCAN single point with band energies (8 atoms, 252 k-points, bands at 240 k-points): 10 s on 16 vCPUs (AMD EPYC).", "Together these used 62 vCPU-minutes."]}}